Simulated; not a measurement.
{"formula": "Hg2Sb2O7", "space_group": "Fd-3m", "property": "lattice thermal conductivity", "of": {"temperature_K": 300}, "method": {"name": "the phonons' Boltzmann equation with three-phonon, four-phonon and isotope scattering, and wave-like tunnelling between branches, on forces from r²SCAN", "program": "The DFT code, phono3py 4.13 and FourPhonon 1.3, with our own scripts for the force constants", "known_error": "In our test of r²SCAN near 300 K on 44 crystals that are bonded in three dimensions, it lay typically 13% above single crystals' measured values and 50% above polycrystals', and one in ten was off by a factor of 2."}, "notes": ["The crystal is taken as perfectly ordered, and any mixing of its elements on one kind of site, as in a solid solution, would usually lower the conductivity, and greatly if their masses differ widely.", "The conductivity is a mean over directions, for the perfect lattice as it is at 0 K, whether or not that survives to this temperature.", "The force constants were fitted to the forces in 32 randomly displaced supercells, with Born charges found by perturbation theory with r²SCAN.", "The strongest bonds set the cubic forces' share, which says little of a loosely held atom.", "The carriers' medians are weighted by the heat that each mode carries, and that of the free path needn't be the product of the other two. These medians follow whichever modes still carry the heat, so more scattering can raise them.", "Branches are counted from the lowest at each wavevector.", "The phonons' mesh has 343 wavevectors, and a listed mode's share of the heat is that of all its equivalent wavevectors together. The modes nearest Γ also stand for the longer waves that the mesh misses, so their shares, and those of the lowest frequencies, depend on the mesh.", "Tunnelling between branches is in the conductivity, and is left out of the shares of the heat and of the medians.", "Wavevectors q are in the reciprocal axes of the conventional cell.", "The values leave out spin–orbit coupling.", "The remaining notes are on the crystal's structure and ground state.", "With spin–orbit coupling a gap in r²SCAN is usually too narrow, so it needn't be nearer the real one than the gap without."], "values": {"conductivity_W_per_m_K": 6.2, "isotopically_pure_conductivity_W_per_m_K": 6.3, "conductivity_in_100_nm_grains_W_per_m_K": 3.8, "frequency_below_which_heat_is_carried_in_100_nm_grains_cm-1": {"50%": 98, "90%": 306}, "percent_of_heat_by_the_lowest_three_branches_in_100_nm_grains": 41, "lattice_thermal_diffusivity_mm2_per_s": 2.5, "isochoric_heat_capacity_MJ_per_m3_K": 2.54, "heat_carriers": {"median_free_path_nm": 65, "median_speed_km_per_s": 2.5, "median_lifetime_ps": 35, "percent_of_heat_capacity_that_carries_half_the_heat": 0.51}, "frequency_below_which_heat_is_carried_cm-1": {"50%": 45, "90%": 188}, "percent_of_heat_by_frequency_cm-1": {"0 to 50": 59, "50 to 100": 12, "100 to 150": 13, "150 to 200": 7, "200 to 250": 1, "250 to 300": 2, "300 to 350": 2, "over 350": 4}, "percent_of_heat_by_branch": {"1": 22, "2": 23, "3": 19, "4": 1, "5": 0, "6": 1, "7 to 66": 33}, "modes_that_carry_the_most_heat": [{"branch": 3, "at": "q = (1/7, 1/7, 1/7)", "equivalent_wavevectors": 8, "frequency_cm-1": 42, "speed_km_per_s": 4.5, "lifetime_ps": 48, "percent_of_heat": 10.3}, {"branch": 1, "at": "q = (1/7, 1/7, 1/7)", "equivalent_wavevectors": 8, "frequency_cm-1": 22, "speed_km_per_s": 2.5, "lifetime_ps": 140, "percent_of_heat": 9.8}, {"branch": 2, "at": "q = (1/7, 1/7, 1/7)", "equivalent_wavevectors": 8, "frequency_cm-1": 22, "speed_km_per_s": 2.5, "lifetime_ps": 140, "percent_of_heat": 9.8}, {"branch": 3, "at": "q = (2/7, 0, 0)", "equivalent_wavevectors": 6, "frequency_cm-1": 47, "speed_km_per_s": 4.0, "lifetime_ps": 52, "percent_of_heat": 6.5}, {"branch": 1, "at": "q = (2/7, 2/7, 0)", "equivalent_wavevectors": 12, "frequency_cm-1": 33, "speed_km_per_s": 2.0, "lifetime_ps": 63, "percent_of_heat": 3.2}, {"branch": 2, "at": "q = (3/7, 1/7, 1/7)", "equivalent_wavevectors": 24, "frequency_cm-1": 40, "speed_km_per_s": 1.9, "lifetime_ps": 35, "percent_of_heat": 3.0}, {"branch": 1, "at": "q = (2/7, 0, 0)", "equivalent_wavevectors": 6, "frequency_cm-1": 27, "speed_km_per_s": 2.5, "lifetime_ps": 58, "percent_of_heat": 2.9}, {"branch": 2, "at": "q = (2/7, 0, 0)", "equivalent_wavevectors": 6, "frequency_cm-1": 27, "speed_km_per_s": 2.5, "lifetime_ps": 58, "percent_of_heat": 2.9}], "heat_capacity_weighted_anharmonic_linewidth_percent_of_frequency": 1.6, "cubic_forces_at_classical_thermal_displacements_percent_of_harmonic": 14, "four_phonon_percent_of_heat_carrying_phonons_scattering": 8, "tunnelling_percent_of_conductivity": 9}, "structure": {"origin_choice": 2, "cell": {"a": 10.397}, "sites": [["Hg", "16c", 0, 0, 0], ["Sb", "16d", 0.5, 0.5, 0.5], ["O", "8a", 0.125, 0.125, 0.125], ["O", "48f", 0.4301, 0.125, 0.125]], "relaxed_in": "r²SCAN", "starting_structure": "a calculated one from the Materials Project"}, "ground_state": {"method": "r²SCAN", "program": "dft", "energy_above_hull_meV_per_atom": 0, "magnetic_order": "none"}, "notes_on_the_results": {"notes": ["The conductivity would be 8% higher without four-phonon scattering, and unchanged in the relaxation-time approximation.", "Our own correction for the longest sound waves, which phono3py's mesh samples poorly, gives 17% of the conductivity.", "The grains' walls are taken to scatter every phonon. The conductivity in grains includes 0.55 W/(m K) of tunnelling, which was calculated again with the walls' scattering added to the modes' widths.", "Tunnelling isn't calculated again for the mean values without four-phonon scattering and with one isotope of each element, but is held at 0.55 W/(m K).", "By the fitted force constants, the lowest optical mode at Γ is 65 cm⁻¹, with 99% of its kinetic energy on Hg; and the lowest mode of the waves that double the cell, at L, is 52 cm⁻¹, moving the atoms mostly across the wavevector, with 94% of its kinetic energy on Hg. A mode can be low because its atoms are heavy, so these shares needn't show which atom is held most loosely.", "A separate calculation of its harmonic spectrum, by frozen waves, found no imaginary mode at its own wavevectors.", "The remaining notes are on the crystal's structure and ground state.", "At its size, the gap in r²SCAN is typically 20 to 40% too narrow, by our tests, and can be under half the real one."]}, "run_times": {"this_property": ["Drawing of randomly displaced supercells: 2 s on 4 vCPUs (AMD EPYC).", "r²SCAN single point, 36 runs: from 15 s (66 atoms, 12 k-points) to 54 s (110 atoms, 9 k-points) on 16 vCPUs (AMD EPYC), summing to 20 min.", "r²SCAN DFPT permittivity and Born charges with their ground state (22 atoms, 5×5×5 k-mesh, further k-points of its own for the field's response): 81 s on 16 vCPUs (AMD EPYC).", "phono3py and FourPhonon, phonon Boltzmann transport with three-phonon scattering and randomly sampled four-phonon processes, after a fit of force constants to given forces (22 atoms, 343 three-phonon q-points): 1.7 min on 16 vCPUs (Intel Xeon).", "Together these used 6.1 vCPU-hours."]}}